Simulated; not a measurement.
{"formula": "B4C", "space_group": "R-3m", "property": "the electronic and static permittivities, Born charges and optical vibrations at Γ", "method": {"name": "the dielectric response, starting from the crystal as relaxed in revPBE", "program": "our DFT code", "run_in": "revPBE", "as_run": ["Our DFT code calculated the response to a field and the vibrations at Γ by perturbation theory in revPBE, for the relaxed crystal."], "by_quantity": ["birefringence: revPBE, of the electrons alone, at long wavelengths; in size", "refractive index: revPBE, of the electrons alone, at long wavelengths"], "in_general": "Perturbation theory gives the electronic permittivity and, except in most magnets, the Born charges. Where it can't take the ground state's functional, another stands in. Harmonic vibrations give the ions' part. Against measurements, r²SCAN's electronic permittivity was typically 5% off (HSE06's 2%), at worst 31% high or 66% low, and the top frequency 3%. Across 120 crystals, r²SCAN's static permittivity was typically 4% off below 20, and 21% above. Our DFT code gives the electrons' response and force constants. A repeat uses VASP. Our own scripts take slopes where runs give only forces or Berry phases, impose symmetry and sum rules, find the modes, and apply Gonze and Lee's formulas.", "caveats": ["This is the ideal B₁₂(CCC) structure that was first published. Real boron carbide has mostly B₁₁C icosahedra and C–B–C chains, and a model of that is calculated apart."]}, "notes": ["Our DFT code calculated the response to a field and the vibrations at Γ by perturbation theory in revPBE, for the relaxed crystal."], "values": {"electronic_permittivity": 8.3, "static_permittivity": 9.2, "refractive_index": 2.882, "birefringence": 0.302, "lowest_optical_vibration_at_Γ_in_cm⁻¹": 426, "highest_vibration_at_Γ_without_the_longitudinal_shift_in_cm⁻¹": 1683, "highest_vibration_at_Γ_with_the_longitudinal_shift_in_cm⁻¹": 1737}, "structure": {"cell": {"a": 5.668, "c": 12.166}, "sites": [["B", "18h", 0.108, 0.892, 0.3861], ["B", "18h", 0.1659, 0.8341, 0.1405], ["C", "3a", 0, 0, 0], ["C", "6c", 0, 0, 0.1099]], "relaxed_in": "revPBE", "starting_structure": "a calculated one from the Materials Project"}, "notes_on_the_results": {"notes": ["Electronic permittivity ε∞, with the ions held: 7.71 in the plane of a and b and 9.48 along c, with a mean of 8.30. Well below the gap and above the vibrations, the mean gives a refractive index of 2.882, and the birefringence is 0.302, with the higher index for a field along c.", "Born charges in e, as means over directions: B1 −0.07 (principal values −0.28, −0.20 and +0.27), B2 +0.27 (principal values −0.37, −0.10 and +1.28), C1 +2.93 (principal values +1.25, +1.25 and +6.28), C2 −2.06 (principal values −2.73, −1.73 and −1.73).", "Static permittivity, with the ions free and the cell held: 8.32 in the plane of a and b and 11.1 along c, with a mean of 9.25. Of the 0.94 that the ions add to the mean, 0.24 comes from the vibration at 830 cm⁻¹ (kinetic energy 96% B), 0.20 from that at 1683 cm⁻¹ (98% C) and 0.18 from that at 970 cm⁻¹ (87% B and 13% C). The polar vibrations' mean frequency, weighted by what each adds and taken over inverse squares, is 773 cm⁻¹.", "Optical vibrations at Γ, without the longitudinal shift, run from 426 to 1683 cm⁻¹, and number 42. The lowest one's kinetic energy is 71% C and 29% B, and the highest one's 98% C. With the field that a long polar wave brings, the highest frequency in any direction is 1737 cm⁻¹."]}, "run_times": {"this_calculation": ["Our DFT code, revPBE DFPT Γ-point phonons, permittivity and Born charges with their ground state (15 atoms, 5×5×5 k-mesh, 6×6×6 k-mesh for the field's response in a reduced basis): 32 s on 16 vCPUs (Intel Xeon)."]}}